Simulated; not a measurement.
{"formula": "NaSr2AcO4", "space_group": "P2/m", "property": "spin–orbit splittings at the band edges", "method": {"name": "r²SCAN with spin–orbit coupling", "program": "dft", "known_error": "In our tests on 11 semiconductors with no atom heavier than tellurium, r²SCAN's split-off energies were typically 5% under the measured ones (in Carrier and Wei, arXiv:cond-mat/0403409), while its gaps are usually too narrow, and its spin splittings have had only one test against measurement (Sakano et al., arXiv:1205.3005)."}, "notes": ["The bands, and so the gap, were made self-consistent with spin–orbit coupling, with no atom moved.", "The crystal has an inversion, which with time reversal keeps every level twofold, so no band's spins are split.", "Coordinates of k are in the reciprocal axes of the conventional cell.", "The remaining notes are on the crystal's structure and ground state.", "The gap in r²SCAN is typically 20 to 30% too narrow, by our tests."], "structure": {"cell": {"a": 6.176, "b": 3.72, "c": 6.313, "beta": 107.98}, "sites": [["Na", "1a", 0, 0, 0], ["Sr", "1f", 0, 0.5, 0.5], ["Sr", "1g", 0.5, 0, 0.5], ["Ac", "1e", 0.5, 0.5, 0], ["O", "2m", 0.2565, 0, 0.7553], ["O", "2n", 0.2697, 0.5, 0.2616]], "relaxed_in": "r²SCAN", "starting_structure": "a calculated one from the Alexandria database"}, "values": {"r²SCAN_gap_without_the_coupling_eV": 3.1, "r²SCAN_gap_with_the_coupling_eV": 3.03, "valence_top_at": "zone-boundary point k = (0.5, 0.5, −0.5)", "conduction_bottom_at": "Γ", "valence_spin_splitting_meV": 0, "valence_spin_splitting_coefficient_α_eV_Å": 0, "conduction_spin_splitting_meV": 0, "conduction_spin_splitting_coefficient_α_eV_Å": 0}, "ground_state": {"method": "r²SCAN", "program": "dft", "energy_above_hull_meV_per_atom": 49, "magnetic_order": "none"}, "notes_on_the_results": {"notes": ["Without the coupling, neither edge is a threefold level that lies clear of the other bands, so no split-off energy is given."]}, "run_times": {"this_property": ["r²SCAN+SOC single point with band energies (8 atoms, 60 k-points, with a search for the band edges over many further k-points): 2.1 min on 16 vCPUs (Intel Xeon)."]}}